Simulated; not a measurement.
{"title": "CCl₄ breaking its C–Cl bond, on bare α-Al₂O₃(0001)", "sort": "an etchant's dissociation", "process": "chemical etching, by neutral molecules or atoms in a vacuum, with no ions, light or solvent", "equation": "the surface + CCl₄(g) → CCl₃ (near the surface, with no covalent bond to it) + Cl (on 1 Al), where the CCl₃ is held as a cation, with a Bader charge of +0.8", "notation": "A star marks an atom that is bound to the rest of the solid, a dot a dangling bond, and (g) one molecule or atom in the gas.", "surface": "bare α-Al₂O₃(0001).", "molecules": ["CCl₄, carbon tetrachloride"], "series": [{"series": "A molecule breaks one of its bonds on a bare surface (the surface: bare α-Al₂O₃(0001))", "what_changes": "the etchant", "here": "CCl₄"}, {"series": "A molecule breaks one of its bonds on a bare surface (the etchant: CCl₄)", "what_changes": "the surface and its site", "here": "bare α-Al₂O₃(0001)"}], "method": {"slab": "The slab was cut from the bulk crystal, with 4 Al–O₃–Al layers, of which the lowest is held. Its back is bare and relaxed. For this record DFT relaxed all but the 35 held atoms of the slab's 140 (Al₅₆O₈₄), in a periodic cell of 12.58 by 12.58 Å at 120° (1.37 nm²) that is 25 Å high.", "dft": "Plane-wave PAW DFT, with a cutoff of 540 eV (around which the plane waves fade out), the Γ point alone, Gaussian smearing of 0.01 eV and a dipole correction. Each gas is one molecule in a box, at the same cutoff. Structures were converged on r²SCAN+rVV10's own forces, to 0.03 eV/Å unless a doubt says otherwise, by our optimiser, in which a learned potential only chooses the next point. Each energy is then a single point with a search for lower electronic states, magnetic ones included. The values in HSE06-D3(BJ), rev-vdW-DF2 and RPBE are such single points on r²SCAN+rVV10's structures, and not those methods' own minima or saddles. RPBE has no dispersion term, so can put a state that dispersion binds, as it does a large adsorbed molecule, far too high.", "search": "Paths were searched with the potential PET-MAD (PET-MAD-S 1.6, learned from r²SCAN without spin), with D3(BJ) added. From 2 choices of reacting atoms it relaxed 98 poses with the bonds half made, tried to climb from 4 of them to saddles, and drove the bonds from 10 other starts, and found 11 paths, repeats included. 3 of the lowest paths were then tried in DFT. The record gives one that runs downhill from the gas if there is one, and otherwise the lowest, preferring those without side reactions. Each saddle has a negative curvature in DFT, and was followed down on both sides. A lower path, or another reaction altogether, may exist. Any barrier between the gas and the path's start wasn't searched for in DFT. Beside those counts, a second search from 23 new starts, with another learned potential, offered DFT two further paths. The path that is given came from it. The lowest product was sought from poses of the whole gas, and then by 764 relaxations in another learned potential, with the fragments set down at random sites or as in like cases' products. DFT relaxed 6 of the forms that those searches gave. The times that are listed leave out those searches' runs on the potentials.", "zero_point_terms": "They are harmonic, from the vibrations of 13 atoms at and around the reacting bonds, with all the others held.", "warnings": "The optimiser's points go through the program's interface for dynamics, which can warn of a trajectory's energy whenever the search jumps to an unrelated structure. A real change of electronic state at a given structure shows against its single point, and is then listed as a doubt."}, "known_errors": ["This sort of step hasn't been checked against measurements. Where 17 saddles from the same search were set against experiments, mostly for small molecules on silicon and metals, r²SCAN+rVV10's energy from the gas was off by 0.38 eV on average (70% of their mean size), and too low in 16.", "In a random 44 steps with a whole barrier, a harder search from another seed moved that by a mean 0.04 eV (3%), and lowered no highest saddle by over 0.05 eV, but in two it found only a barrier 0.3 or 0.5 eV (5 or 48%) higher. Of eight with a partial or stray path, it lowered one by 1.05 eV (75% of those barriers' mean). Of 11 with no barrier, it gave a saddle in one. ", "Energies are electronic ones, extrapolated to no smearing, with no zero-point, thermal or entropy terms and no spin–orbit coupling. They hold for this slab and coverage, and the slab's size wasn't varied for this case.", "The usual search tries only some starts, at nearby pairs of sites, so for a dissociation it can miss a much easier route, such as an attack from another side or by a farther atom."], "reacting_bonds": {"mechanism_searched": "One C–Cl bond parts. The halves were drawn towards open atoms of the surface, but are free to end anywhere, or to part further.", "site_and_mechanism": "with Cl drawn to Al and C to O", "bonds_to_break": ["Cl142–C141"], "pairs_that_the_search_drew_together": ["Al134–Cl142", "O118–C141"]}, "outcome": "One saddle was found on the path. The path's end is barely a minimum, and would hardly last. The lowest product found in which two of the gas's bonds have parted is CCl₂ (on 1 O) + 2 Cl (each on 1 Al). The lowest product found with just one bond parted gives -1.11 eV in r²SCAN+rVV10, but has a poor site or pose, and from a better one its fragments parted further as DFT relaxed them.", "values": [{"quantity": "barrier", "definition": "The energy of the saddle less that of the path's start.", "eV": {"r²SCAN+rVV10": 0.33, "HSE06-D3(BJ)": 0.46, "rev-vdW-DF2": 0.35, "RPBE": 0.42}, "agreement": "The slab's 3 methods with dispersion span 0.13 eV, or 39% of r²SCAN+rVV10's value.", "zero_point_term_to_add_eV": {"r²SCAN+rVV10": 0.0}}, {"quantity": "saddle's energy from the gas", "definition": "The energy of the saddle less that of the reactants apart. It's negative where the saddle lies below the gas's level.", "eV": {"r²SCAN+rVV10": -0.41, "HSE06-D3(BJ)": -0.38, "rev-vdW-DF2": -0.27, "RPBE": 0.53}, "agreement": "The slab's 3 methods with dispersion agree on the sign, and span 0.14 eV, or 34% of r²SCAN+rVV10's value. RPBE, without dispersion, has the opposite sign to r²SCAN+rVV10.", "zero_point_term_to_add_eV": {"r²SCAN+rVV10": 0.02}}, {"quantity": "reverse barrier", "definition": "The energy of the saddle less that of the path's end.", "eV": {"r²SCAN+rVV10": 0.01, "HSE06-D3(BJ)": 0.02, "rev-vdW-DF2": 0.0, "RPBE": 0.01}, "agreement": "The slab's 3 methods with dispersion span 0.02 eV.", "zero_point_term_to_add_eV": {"r²SCAN+rVV10": -0.01}}, {"quantity": "largest rise", "definition": "Each method's own largest rise from one state to a later one, between the reactants and the products, among the states that it calculated. In r²SCAN+rVV10 it's from the path's start to the saddle.", "eV": {"r²SCAN+rVV10": 0.33, "HSE06-D3(BJ)": 0.46, "rev-vdW-DF2": 0.35, "RPBE": 0.53}, "agreement": "The slab's 3 methods with dispersion span 0.13 eV, or 39% of r²SCAN+rVV10's value.", "zero_point_term_to_add_eV": {"r²SCAN+rVV10": 0.0}}, {"quantity": "adsorption energy", "definition": "The energy of the path's start less that of the reactants apart. It's negative where the gas binds, before it reacts. Only places near the reacting sites were searched.", "eV": {"r²SCAN+rVV10": -0.74, "HSE06-D3(BJ)": -0.84, "rev-vdW-DF2": -0.63, "RPBE": 0.12}, "agreement": "The slab's 3 methods with dispersion agree on the sign, and span 0.21 eV, or 28% of r²SCAN+rVV10's value. RPBE, without dispersion, has the opposite sign to r²SCAN+rVV10.", "zero_point_term_to_add_eV": {"r²SCAN+rVV10": 0.02}}, {"quantity": "reaction energy", "definition": "The energy of the path's end less that of the reactants apart. It's negative where the step releases energy. The product is the minimum in which this path ends, and may not be the lowest.", "eV": {"r²SCAN+rVV10": -0.42, "HSE06-D3(BJ)": -0.4, "rev-vdW-DF2": -0.27, "RPBE": 0.53}, "agreement": "The slab's 3 methods with dispersion agree on the sign, and span 0.15 eV, or 36% of r²SCAN+rVV10's value. RPBE, without dispersion, has the opposite sign to r²SCAN+rVV10.", "zero_point_term_to_add_eV": {"r²SCAN+rVV10": 0.03}}, {"quantity": "reaction energy to the lowest product found", "definition": "The energy of a further splitting, to the lowest product of a separate search over sites and conformers, which a learned potential proposed and DFT relaxed. No path to that product was calculated. This case's series take this value. In it C141 is bonded to O125, Cl143 and Cl144; Cl142 is bonded to Al136; Cl145 is bonded to Al134. The lowest product also has O82–Al138, O89–Al138 and O97–Al138 formed, and Al104–O125 parted, which its energy includes.", "eV": {"r²SCAN+rVV10": -2.73, "HSE06-D3(BJ)": -2.82, "rev-vdW-DF2": -2.43, "RPBE": -1.8}, "agreement": "The slab's 3 methods with dispersion agree on the sign, and span 0.39 eV, or 14% of r²SCAN+rVV10's value. RPBE, without dispersion, has the same sign as r²SCAN+rVV10."}], "rate_constants": {"about": "log₁₀ of rates in s⁻¹ over one saddle at one site, by harmonic transition-state theory. Each takes its method's energies, and r²SCAN+rVV10's quantum vibrations of the atoms that the zero-point terms cover, with those under 50 cm⁻¹ raised to that. The spread is that of the methods with dispersion. It isn't the whole error, since tunnelling, other paths, anharmonic motion and the other atoms' entropy are left out. None is given where a barrier is too low for the theory, or from a molecule that the method binds by under 3kT. They haven't been checked against measurements, and aren't rates of growth or etching.", "tables": [{"of": "From the gas over the saddle. It's for a free site and an ideal gas at 1 Torr, and holds while adsorbed molecules mostly desorb again. None is given where they would mostly fill the site.", "rates": [{"celsius": 250, "log10_per_second": {"r²SCAN+rVV10": null, "HSE06-D3(BJ)": 4.5, "rev-vdW-DF2": 3.4, "RPBE": -4.3}}, {"celsius": 600, "log10_per_second": {"r²SCAN+rVV10": 3.6, "HSE06-D3(BJ)": 3.5, "rev-vdW-DF2": 2.9, "RPBE": -1.8}, "spread_in_decades": 0.7}]}, {"of": "From the path's start over the saddle. The molecule can desorb instead, so this doesn't rank gases by how readily they react.", "rates": [{"celsius": 25, "log10_per_second": {"r²SCAN+rVV10": 6.7, "HSE06-D3(BJ)": 4.7, "rev-vdW-DF2": 6.4, "RPBE": null}, "spread_in_decades": 2.0}, {"celsius": 250, "log10_per_second": {"r²SCAN+rVV10": 9.2, "HSE06-D3(BJ)": 8.0, "rev-vdW-DF2": 9.1, "RPBE": null}, "spread_in_decades": 1.2}, {"celsius": 600, "log10_per_second": {"r²SCAN+rVV10": 10.5, "HSE06-D3(BJ)": 9.8, "rev-vdW-DF2": 10.4, "RPBE": null}, "spread_in_decades": 0.7}]}]}, "states": {"about": "All of these are r²SCAN+rVV10's, unless a key names another method. An atom's number is its place in the cell, and a bonded neighbour is any atom within about 1.3 times the sum of the covalent radii, which at a saddle can be a mere contact. Energies count from the surface before the step, with any arriving gas far away. An imaginary wavenumber is from DFT's curvature along a direction that the optimiser's model gave, so its size is a lower limit. A slab's gap and edges are those of the whole thin slab at its k-points, surface states and underside included, so they aren't the material's own. Where a molecule has no bound empty level, its LUMO is a state of its box. The dipole is the whole cell's, and is positive where its positive end is on top.", "in_order": [{"state": "the surface before the step", "is": "a minimum", "bonded_neighbours_Å": {"O118": "Al139 1.69, Al107 1.80, Al104 1.89", "Al134": "O113 1.69, O132 1.69, O121 1.69"}, "bader_charges_e": {"O118": -1.71, "Al134": 2.55}, "gap_eV": {"r²SCAN+rVV10": 5.37, "HSE06-D3(BJ)": 6.18}, "band_edges_from_the_vacuum_eV": {"r²SCAN+rVV10": {"highest_filled": -6.65, "lowest_empty": -1.29}, "HSE06-D3(BJ)": {"highest_filled": -7.37, "lowest_empty": -1.19}}, "dipole_e_Å": 0.01}, {"state": "the arriving gas", "is": "a molecule of CCl₄", "lengths_Å": {"Cl142–C141": 1.77}, "bonded_neighbours_Å": {"C141": "Cl143 1.77, Cl144 1.77, Cl145 1.77, Cl142 1.77", "Cl142": "C141 1.77"}, "bader_charges_e": {"C141": 0.54, "Cl142": -0.13}, "homo_lumo_gap_eV": {"r²SCAN+rVV10": 5.31, "HSE06-D3(BJ)": 6.55}}, {"state": "the path's start", "is": "a minimum", "energy_eV": -0.74, "lengths_Å": {"Cl142–C141": 1.87, "Al134–Cl142": 2.43, "O118–C141": 3.82}, "bonded_neighbours_Å": {"O118": "Al139 1.69, Al107 1.80, Al104 1.89", "Al134": "O121 1.70, O132 1.70, O113 1.70, Cl142 2.43", "C141": "Cl145 1.74, Cl143 1.74, Cl144 1.76, Cl142 1.87", "Cl142": "C141 1.87, Al134 2.43"}, "bader_charges_e": {"O118": -1.71, "Al134": 2.56, "C141": 0.52, "Cl142": -0.27, "sum over the atoms from the gas": -0.01}, "gap_eV": {"r²SCAN+rVV10": 3.02, "HSE06-D3(BJ)": 4.3}, "dipole_e_Å": 0.3}, {"state": "the saddle", "is": "a saddle", "energy_eV": -0.41, "lengths_Å": {"Cl142–C141": 2.8, "Al134–Cl142": 2.21, "O118–C141": 3.4}, "imaginary_wavenumber_per_cm": 27, "bonded_neighbours_Å": {"O118": "Al139 1.72, Al107 1.78, Al104 1.86", "Al134": "O113 1.73, O121 1.74, O132 1.74, Cl142 2.21", "C141": "Cl145 1.65, Cl143 1.65, Cl144 1.68", "Cl142": "Al134 2.21"}, "bader_charges_e": {"O118": -1.71, "Al134": 2.56, "C141": 0.49, "Cl142": -0.75, "sum over the atoms from the gas": -0.03}, "gap_eV": {"r²SCAN+rVV10": 0.92, "HSE06-D3(BJ)": 1.87}, "dipole_e_Å": 0.38, "other_bonds_since_the_reactants": "O83–Al139, O90–Al139 and O98–Al139 formed"}, {"state": "the path's end", "is": "a minimum", "energy_eV": -0.42, "lengths_Å": {"Cl142–C141": 3.14, "Al134–Cl142": 2.18, "O118–C141": 3.34}, "bonded_neighbours_Å": {"O118": "Al139 1.73, Al107 1.78, Al104 1.86", "Al134": "O113 1.74, O121 1.74, O132 1.75, Cl142 2.18", "C141": "Cl145 1.64, Cl143 1.64, Cl144 1.67", "Cl142": "Al134 2.18"}, "bader_charges_e": {"O118": -1.7, "Al134": 2.56, "C141": 0.49, "Cl142": -0.83, "sum over the atoms from the gas": -0.05}, "gap_eV": {"r²SCAN+rVV10": 0.79, "HSE06-D3(BJ)": 1.71}, "dipole_e_Å": 0.36, "other_bonds_since_the_reactants": "O83–Al139, O90–Al139 and O98–Al139 formed"}]}, "structures": {"about": "Positions in Å of the reacting groups and the atoms that hold them, with the vacuum along +z. The minima and saddles are r²SCAN+rVV10's. The slab is periodic in its plane, so two bonded atoms may be printed a cell apart.", "the path's start": "Al104 -1.78 2.08 11.47; Al107 -0.89 4.66 11.75; O113 2.46 2.01 12.62; O118 -2.02 3.56 12.62; O121 0.62 4.23 12.60; O132 -0.39 1.54 12.60; Al134 0.90 2.59 12.98; Al139 -3.59 4.15 12.73; C141 -0.56 3.08 16.12; Cl142 1.07 2.51 15.40; Cl143 -0.86 4.71 15.59; Cl144 -0.34 2.99 17.87; Cl145 -1.81 2.00 15.57", "the saddle": "Al104 -1.74 2.08 11.50; Al107 -0.86 4.63 11.78; O113 2.43 2.01 12.60; O118 -2.04 3.56 12.58; O121 0.64 4.20 12.60; O132 -0.36 1.56 12.61; Al134 0.91 2.59 13.20; Al139 -3.61 4.15 12.19; C141 -1.80 3.48 15.97; Cl142 0.82 2.65 15.40; Cl143 -1.73 4.96 15.25; Cl144 -1.46 3.33 17.61; Cl145 -2.55 2.26 15.16", "the path's end": "Al104 -1.74 2.08 11.50; Al107 -0.86 4.63 11.78; O113 2.42 2.02 12.60; O118 -2.04 3.56 12.58; O121 0.64 4.20 12.60; O132 -0.36 1.56 12.60; Al134 0.90 2.59 13.23; Al139 -3.61 4.15 12.13; C141 -2.18 3.66 15.92; Cl142 0.76 2.67 15.40; Cl143 -2.09 5.10 15.14; Cl144 -1.69 3.52 17.51; Cl145 -2.84 2.39 15.12"}, "run_times": ["search for the step's paths with the learned potential PET-MAD and D3(BJ) (145 atoms): 1,982 s on 16 vCPUs (Intel Xeon).", "starts for a second search with the learned potential PET-MAD and D3(BJ) (145 atoms): 541 s on 8 vCPUs (AMD EPYC).", "searches for saddles and their ends with a learned potential, and not DFT (145 atoms): 145 s on one shared H100.", "single points on a second search's paths with the learned potential PET-MAD and D3(BJ) (145 atoms): 217 s on 4 vCPUs (AMD EPYC).", "r²SCAN+rVV10 relaxation, with the learned potential PET-MAD choosing the steps, 9 runs (140 to 145 atoms): 33 to 453 s each on 16 vCPUs (AMD EPYC, AMD EPYC 9755, Intel Xeon, Intel Xeon 6975P-C, Intel Xeon Platinum 8488C).", "r²SCAN+rVV10 single point, with a search for lower electronic states, 12 runs (140 to 145 atoms): 45 to 142 s each on 16 vCPUs (AMD EPYC, AMD EPYC 9755, Intel Xeon, Intel Xeon 6975P-C, Intel Xeon Platinum 8488C).", "r²SCAN+rVV10 relaxation of a molecule in the DFT code, with the learned potential PET-MAD choosing the steps (5 atoms): 26 s on 8 vCPUs (AMD EPYC).", "r²SCAN+rVV10 single point of a molecule in the DFT code, with a search for lower electronic states (5 atoms): 29 s on 8 vCPUs (AMD EPYC).", "r²SCAN+rVV10 search for saddles and their ends in the DFT code, with the learned potential PET-MAD choosing the steps (145 atoms): 6,687 s on 16 vCPUs (Intel Xeon).", "rev-vdW-DF2 single point, with a search for lower electronic states, 2 runs (140 to 145 atoms): 55 to 88 s each on 16 vCPUs (AMD EPYC 9755, Intel Xeon).", "RPBE single point, with a search for lower electronic states, 2 runs (140 to 145 atoms): 24 to 53 s each on 16 vCPUs (AMD EPYC 9755, Intel Xeon).", "HSE06-D3(BJ) single point, with a search for lower electronic states (145 atoms): 13 s on one H100.", "ωB97M-V single point, with a search for lower electronic states (145 atoms): 23 s on one H100.", "rev-vdW-DF2 single point of a molecule in the DFT code, with a search for lower electronic states (5 atoms): 22 s on 8 vCPUs (AMD EPYC).", "RPBE single point of a molecule in the DFT code, with a search for lower electronic states (5 atoms): 11 s on 8 vCPUs (AMD EPYC).", "HSE06-D3(BJ) single point of a molecule in the DFT code, with a search for lower electronic states (5 atoms): 22 s on 8 vCPUs (AMD EPYC).", "HSE06-D3(BJ) single point, with a search for lower electronic states (140 atoms): 11 s on one H200.", "rev-vdW-DF2 single points on 3 structures in the DFT code, with a search for lower electronic states (145 atoms): 101 s on 16 vCPUs (AMD EPYC).", "RPBE single points on 3 structures in the DFT code, with a search for lower electronic states (145 atoms): 117 s on 16 vCPUs (Intel Xeon).", "HSE06-D3(BJ) single points on 3 structures in the DFT code, with a search for lower electronic states (145 atoms): 35 s on one H200.", "r²SCAN+rVV10 force constants by finite differences in the DFT code, 4 runs (140 to 145 atoms): 473 to 683 s each on 16 vCPUs (AMD EPYC, Intel Xeon).", "r²SCAN+rVV10 force constants by finite differences in the DFT code (5 atoms): 99 s on 8 vCPUs (AMD EPYC)."]}